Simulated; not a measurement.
{"material": "Sc₃CoC₄ on SiGe(001)", "family": "metallic compounds on silicon and germanium", "design": {"semiconductor": "SiGe", "face": "(001)", "contact": "Sc3CoC4"}, "name": "Sc₃CoC₄ on SiGe(001)", "semiconductor": "SiGe", "semiconductor_face": "(001)", "contact": "Sc3CoC4", "contact_structure": "relaxed from COD 4109719", "contact_space_group": "Immm", "spin": "none, so any magnetic order is left out", "terminating_element": null, "segregated_element": null, "method": "Periodic cells of alternating semiconductor and contact, each with two interfaces and its own orientation of the contact, which takes the strain. The learned potential PET-MAD chose each cell's endings and arrangement. Our DFT code then relaxed all but the semiconductor's middle in r²SCAN (PAW, 480 eV). A barrier joins r²SCAN's Fermi level to the bulk's HSE06 band edges through the electrostatic potential in that middle, with spin–orbit coupling in the valence edge. It and the interface energy are means of the cell's two interfaces. The interface energy is against the bulk semiconductor and the strained contact, whose strain energy is the learned potential's, at the chemical potentials given, and against the pure element for any added atoms. A relaxation has settled once its forces are under 0.12 eV/Å and the next step promises under 0.03 eV, or once they are under 0.35 eV/Å and two steps have gained under 0.03 eV.", "check_against_measurements": {"summary": "This method failed its comparison with measurements on such contacts. Against published barriers of 12 compound contacts on Si and Ge, half of them sputtered nitrides and most with one reading, it was 0.30 eV off (root mean square). The difference between two contacts was 0.36 eV off, which is worse than the 0.26 eV of predicting none, and had the right sign in only 7 of 18 pairs that differ by 0.2 eV or more. Three of the nitrides, including the worst miss, had an amorphous layer at the interface, which the calculation lacks, but it fails without them too. SiGe and interface energies are unchecked. So these values are this method's, and aren't known to be a real contact's.", "properties": {}}, "notes": ["every interface is clean and at 0 K; the search lets the outer 3 to 4 Å of each crystal mix, which for a reactive metal can take up most or all of the contact, as that may be only 11 Å thick", "the search is short and can miss the lowest arrangement, and the barriers have no image lowering or band bending", "the k-mesh is shifted to leave out the zone's centre, so states at a band's very edge aren't sampled; a negative barrier means that the Fermi level lies in the band, and its size is rough", "VASP supplied the band edges' small steps from the k-mesh to the true extrema, and the spin–orbit shift", "SiGe is an ordered crystal, which stands for the alloy with equal parts"], "caution": "Some of these results are doubtful; see the notes after them.", "electron_barrier_eV": 0.42, "hole_barrier_eV": 0.61, "hse06_band_gap_eV": 1.03, "interface_energy_J_per_m2": 0.22, "values_are": "means over the cells", "cells_without_a_result": 0, "barrier_standard_error_eV": 0.1, "barrier_standard_error_is": "from the difference between a cell's two interfaces", "chemical_potentials_against_the_elements_eV": {"Si": 0.01, "Ge": 0.01, "Sc": -0.54, "Co": -1.65, "C": -0.4}, "cells": [{"contact_face": "(001)", "contact_strains_percent": [5.3, -1.5], "area_angstrom2": 107.6, "formula": "C56Co14Ge55Sc58Si55", "electron_barrier_eV": 0.36, "hole_barrier_eV": 0.68, "interface_energy_J_per_m2": 0.11, "rough_electron_barriers_at_the_semiconductors_upper_and_lower_faces_from_the_field_in_its_middle_eV": [0.13, 0.58], "depth_of_the_deepest_atom_whose_bonding_differs_from_the_bulks_angstrom": 5.6, "k_mesh": [6, 2, 1], "largest_force_eV_per_angstrom": 0.064, "relaxation_settled": true, "thickest_mixed_layer_angstrom": 2.3, "contact_atoms": 128, "contact_atoms_over_3.6_angstrom_from_the_semiconductors": 99, "structure_from_the_learned_potential": {"lattice_angstrom": [[3.921, 3.921, 0.0], [-15.682, 11.762, 0.0], [-1.441, 0.338, 36.481]], "species": ["C", "C", "C", "C", "C", "C", "C", "C", "C", "C", "C", "C", "C", "C", "Sc", "Sc", "Sc", "Sc", "Sc", "Sc", "Sc", "Sc", "Sc", "Sc", "Sc", "Sc", "Sc", "Sc", "Ge", "Ge", "Si", "Ge", "Ge", "Ge", "Ge", "Si", "Si", "Si", "Si", "Si", "Si", "Si", "Ge", "Ge", "Ge", "Ge", "Ge", "Ge", "Ge", "Si", "Si", "Si", "Si", "Si", "Si", "Si", "Ge", "Ge", "Ge", "Ge", "Ge", "Ge", "Ge", "Si", "Si", "Si", "Si", "Si", "Si", "Si", "Ge", "Ge", "Ge", "Ge", "Ge", "Ge", "Ge", "Si", "Si", "Si", "Si", "Si", "Si", "Si", "Ge", "Ge", "Ge", "Ge", "Ge", "Ge", "Ge", "Si", "Si", "Si", "Si", "Si", "Si", "Si", "Ge", "Ge", "Ge", "Ge", "Ge", "Ge", "Ge", "Si", "Si", "Si", "Si", "Si", "Si", "Si", "Ge", "Ge", "Ge", "Ge", "Ge", "Ge", "Ge", "Si", "Si", "Si", "Si", "Si", "Si", "Si", "Sc", "Ge", "Ge", "Ge", "Ge", "Ge", "Ge", "Ge", "Sc", "Si", "Si", "Si", "Si", "Si", "Sc", "Sc", "Sc", "Sc", "Sc", "Sc", "Sc", "Sc", "Sc", "Sc", "Sc", "Sc", "Sc", "Sc", "C", "C", "C", "C", "C", "C", "C", "C", "C", "C", "C", "C", "C", "C", "Co", "Co", "Co", "Co", "Co", "Co", "Co", "Sc", "Sc", "Sc", "Sc", "Sc", "Sc", "Sc", "C", "C", "C", "C", "C", "C", "C", "C", "C", "C", "C", "C", "C", "C", "Sc", "Sc", "Sc", "Sc", "Sc", "Sc", "Sc", "Sc", "Sc", "Sc", "Sc", "Sc", "Sc", "Sc", "C", "C", "C", "C", "C", "C", "C", "C", "C", "C", "C", "C", "C", "C", "Co", "Co", "Co", "Co", "Co", "Co", "Co", "Sc", "Sc", "Sc", "Sc", "Sc", "Sc", "Sc"], "cartesian_positions_angstrom": [[-3.202, 3.506, -13.904], [-0.114, 1.401, -13.841], [0.058, 2.842, -13.837], [-9.18, 11.953, -13.81], [-2.634, 7.972, -13.832], [0.541, 5.977, -13.89], [-12.524, 12.539, -13.812], [-9.01, 13.416, -13.812], [-12.386, 13.985, -13.816], [-2.799, 6.51, -13.842], [-6.069, 8.481, -13.774], [-9.664, 7.515, -13.767], [-9.527, 8.981, -13.764], [-6.208, 7.016, -13.779], [-1.286, 4.743, -13.382], [-14.431, 11.281, -13.304], [1.925, 4.102, -13.306], [-4.166, 9.711, -13.223], [-7.643, 10.198, -13.213], [-4.649, 5.303, -13.259], [-11.089, 10.706, -13.223], [-3.076, 2.91, -11.687], [-9.29, 12.648, -11.603], [-2.513, 7.247, -11.625], [-0.045, 2.089, -11.532], [-12.698, 13.199, -11.537], [-9.649, 8.215, -11.528], [-6.064, 7.75, -11.538], [-0.814, 4.858, -10.778], [-10.927, 15.022, -10.718], [1.652, 4.342, -10.664], [-4.036, 9.716, -10.542], [-7.704, 10.092, -10.536], [-4.298, 5.412, -10.549], [-11.384, 10.502, -10.517], [-13.384, 10.103, -9.091], [-2.296, 5.664, -9.093], [1.354, 1.972, -9.07], [-9.592, 9.974, -9.054], [-6.08, 5.794, -9.043], [-5.874, 9.844, -9.038], [-1.259, 1.843, -8.934], [-9.71, 11.946, -7.683], [-2.059, 7.716, -7.685], [-9.76, 7.93, -7.663], [-5.919, 7.822, -7.663], [-2.017, 3.797, -7.633], [1.98, 3.85, -7.608], [-13.696, 11.894, -7.579], [-7.801, 11.793, -6.254], [-3.966, 7.823, -6.25], [-7.841, 7.848, -6.243], [-0.016, 3.954, -6.258], [-3.989, 3.874, -6.271], [-11.698, 11.815, -6.266], [0.015, -0.044, -6.22], [-11.762, 9.802, -4.852], [-7.841, 5.881, -4.852], [-7.841, 9.802, -4.852], [0.0, 5.881, -4.852], [-3.921, 5.881, -4.852], [-11.762, 13.722, -4.852], [0.0, 1.96, -4.852], [-5.881, 9.802, -3.465], [-1.96, 5.881, -3.465], [-5.881, 5.881, -3.465], [1.96, 1.96, -3.465], [-1.96, 1.96, -3.465], [-9.802, 9.802, -3.465], [-9.802, 13.722, -3.465], [-9.802, 7.841, -2.079], [-1.96, 7.841, -2.079], [-5.881, 7.841, -2.079], [1.96, 3.921, -2.079], [-1.96, 3.921, -2.079], [-9.802, 11.762, -2.079], [-13.722, 11.762, -2.079], [-3.921, 7.841, -0.693], [0.0, 3.921, -0.693], [-3.921, 3.921, -0.693], [-11.762, 11.762, -0.693], [0.0, 0.0, -0.693], [-7.841, 7.841, -0.693], [-7.841, 11.762, -0.693], [-7.841, 5.881, 0.693], [0.0, 5.881, 0.693], [-3.921, 5.881, 0.693], [-11.762, 13.722, 0.693], [0.0, 1.96, 0.693], [-7.841, 9.802, 0.693], [-11.762, 9.802, 0.693], [-1.96, 5.881, 2.079], [1.96, 1.96, 2.079], [-1.96, 1.96, 2.079], [-9.802, 9.802, 2.079], [-9.802, 13.722, 2.079], [-5.881, 5.881, 2.079], [-5.881, 9.802, 2.079], [-1.96, 7.841, 3.465], [1.96, 3.921, 3.465], [-1.96, 3.921, 3.465], [-9.802, 11.762, 3.465], [-13.722, 11.762, 3.465], [-5.881, 7.841, 3.465], [-9.802, 7.841, 3.465], [0.0, 3.921, 4.852], [-11.762, 11.762, 4.852], [0.0, 0.0, 4.852], [-7.841, 7.841, 4.852], [-7.841, 11.762, 4.852], [-3.921, 3.921, 4.852], [-3.921, 7.841, 4.852], [-0.112, 5.872, 6.265], [-11.763, 13.732, 6.232], [-0.012, 1.961, 6.306], [-7.766, 9.82, 6.221], [-11.677, 9.797, 6.199], [-3.983, 5.861, 6.223], [-7.836, 5.878, 6.222], [-5.824, 9.818, 7.641], [-5.922, 5.826, 7.635], [-2.104, 5.75, 7.665], [-9.647, 9.888, 7.658], [-2.1, 1.913, 7.694], [-9.752, 13.873, 7.613], [-13.669, 13.724, 7.764], [-11.561, 11.712, 8.321], [-5.864, 7.822, 8.975], [-2.16, 7.737, 8.978], [-9.499, 7.902, 8.983], [-9.069, 12.125, 9.144], [-2.124, 3.867, 9.235], [1.921, 3.917, 9.213], [-14.022, 11.71, 9.316], [-0.105, 2.038, 9.527], [-4.058, 7.688, 10.517], [-4.315, 3.36, 10.51], [-7.666, 8.031, 10.528], [-11.133, 8.51, 10.609], [-10.874, 12.878, 10.698], [-5.701, 10.033, 11.506], [-6.094, 5.64, 11.486], [-9.186, 10.583, 11.568], [0.448, 4.581, 11.462], [-11.888, 15.385, 11.508], [-2.709, 5.301, 11.537], [-12.529, 10.9, 11.572], [-13.873, 13.584, 13.062], [-1.402, 2.494, 13.054], [-0.784, 7.077, 13.153], [-7.645, 8.075, 13.183], [-4.218, 7.6, 13.183], [-10.526, 12.998, 13.273], [-11.037, 8.563, 13.247], [-2.845, 4.353, 13.697], [-6.252, 4.884, 13.732], [0.433, 3.731, 13.652], [-5.754, 9.308, 13.758], [-5.59, 10.756, 13.77], [-0.002, 0.604, 13.704], [-6.1, 6.338, 13.744], [-12.415, 11.792, 13.783], [0.648, 5.194, 13.671], [-8.997, 11.268, 13.817], [-9.153, 9.819, 13.805], [-12.003, 14.834, 13.741], [-2.7, 5.822, 13.754], [-12.541, 10.333, 13.824], [0.209, 2.173, 15.172], [-12.237, 13.346, 15.25], [-3.042, 2.783, 15.185], [-5.929, 7.809, 15.25], [-2.521, 7.275, 15.231], [-9.317, 8.327, 15.284], [-8.785, 12.777, 15.308], [2.158, 4.136, 15.189], [-14.147, 11.378, 15.259], [-1.12, 4.749, 15.183], [-3.965, 9.778, 15.263], [-4.489, 5.328, 15.232], [-7.363, 10.284, 15.297], [-10.766, 10.816, 15.311], [-0.019, 0.648, 16.701], [-12.367, 11.837, 16.738], [0.622, 5.163, 16.669], [-6.093, 6.31, 16.706], [-2.705, 5.747, 16.681], [-5.567, 10.762, 16.741], [-8.968, 11.291, 16.758], [0.405, 3.706, 16.666], [-11.995, 14.875, 16.711], [-2.898, 4.293, 16.67], [-5.744, 9.3, 16.736], [-6.274, 4.849, 16.697], [-9.148, 9.829, 16.76], [-12.554, 10.377, 16.748], [-1.448, 2.47, 17.416], [-13.84, 13.636, 17.452], [-0.848, 6.98, 17.41], [-7.619, 8.076, 17.494], [-4.225, 7.543, 17.451], [-11.017, 8.597, 17.508], [-10.496, 13.065, 17.475], [-11.872, 15.594, 18.933], [-12.444, 11.102, 18.964], [0.507, 4.431, 18.888], [-6.185, 5.58, 18.924], [-2.815, 5.02, 18.903], [-5.654, 10.033, 18.967], [-9.058, 10.561, 18.984], [-1.562, 1.738, 19.634], [-13.932, 12.901, 19.672], [-0.956, 6.254, 19.629], [-7.7, 7.35, 19.724], [-4.32, 6.818, 19.674], [-7.179, 11.791, 19.738], [-10.575, 12.334, 19.708], [1.953, 2.602, 19.67], [-10.391, 13.79, 19.709], [-1.346, 3.202, 19.632], [-4.137, 8.278, 19.677], [-4.68, 3.795, 19.631], [-7.53, 8.808, 19.728], [-10.93, 9.328, 19.74], [2.107, 4.123, 21.113], [-14.137, 11.358, 21.151], [-1.095, 4.734, 21.083], [-3.921, 9.788, 21.167], [-4.481, 5.331, 21.102], [-7.345, 10.298, 21.2], [-10.778, 10.816, 21.189], [0.175, 2.149, 21.117], [-12.191, 13.317, 21.16], [-3.099, 2.786, 21.089], [-5.895, 7.836, 21.172], [-2.516, 7.303, 21.11], [-9.312, 8.34, 21.207], [-8.807, 12.768, 21.197]]}, "structure_relaxed_in_r2scan": {"lattice_angstrom": [[3.921, 3.921, 0.0], [-15.682, 11.762, 0.0], [-1.444, 0.301, 36.448]], "species": ["C", "C", "C", "C", "C", "C", "C", "C", "C", "C", "C", "C", "C", "C", "Sc", "Sc", "Sc", "Sc", "Sc", "Sc", "Sc", "Sc", "Sc", "Sc", "Sc", "Sc", "Sc", "Sc", "Ge", "Ge", "Si", "Ge", "Ge", "Ge", "Ge", "Si", "Si", "Si", "Si", "Si", "Si", "Si", "Ge", "Ge", "Ge", "Ge", "Ge", "Ge", "Ge", "Si", "Si", "Si", "Si", "Si", "Si", "Si", "Ge", "Ge", "Ge", "Ge", "Ge", "Ge", "Ge", "Si", "Si", "Si", "Si", "Si", "Si", "Si", "Ge", "Ge", "Ge", "Ge", "Ge", "Ge", "Ge", "Si", "Si", "Si", "Si", "Si", "Si", "Si", "Ge", "Ge", "Ge", "Ge", "Ge", "Ge", "Ge", "Si", "Si", "Si", "Si", "Si", "Si", "Si", "Ge", "Ge", "Ge", "Ge", "Ge", "Ge", "Ge", "Si", "Si", "Si", "Si", "Si", "Si", "Si", "Ge", "Ge", "Ge", "Ge", "Ge", "Ge", "Ge", "Si", "Si", "Si", "Si", "Si", "Si", "Si", "Sc", "Ge", "Ge", "Ge", "Ge", "Ge", "Ge", "Ge", "Sc", "Si", "Si", "Si", "Si", "Si", "Sc", "Sc", "Sc", "Sc", "Sc", "Sc", "Sc", "Sc", "Sc", "Sc", "Sc", "Sc", "Sc", "Sc", "C", "C", "C", "C", "C", "C", "C", "C", "C", "C", "C", "C", "C", "C", "Co", "Co", "Co", "Co", "Co", "Co", "Co", "Sc", "Sc", "Sc", "Sc", "Sc", "Sc", "Sc", "C", "C", "C", "C", "C", "C", "C", "C", "C", "C", "C", "C", "C", "C", "Sc", "Sc", "Sc", "Sc", "Sc", "Sc", "Sc", "Sc", "Sc", "Sc", "Sc", "Sc", "Sc", "Sc", "C", "C", "C", "C", "C", "C", "C", "C", "C", "C", "C", "C", "C", "C", "Co", "Co", "Co", "Co", "Co", "Co", "Co", "Sc", "Sc", "Sc", "Sc", "Sc", "Sc", "Sc"], "cartesian_positions_angstrom": [[-3.22, 3.539, -13.934], [-0.086, 1.444, -13.839], [0.047, 2.873, -13.826], [-9.167, 12.004, -13.822], [-2.662, 7.994, -13.848], [0.548, 6.008, -13.92], [-12.512, 12.596, -13.825], [-9.019, 13.469, -13.831], [-12.385, 14.039, -13.831], [-2.786, 6.531, -13.868], [-6.095, 8.511, -13.774], [-9.647, 7.562, -13.763], [-9.543, 9.024, -13.762], [-6.192, 7.051, -13.777], [-1.294, 4.772, -13.384], [-14.416, 11.328, -13.316], [1.925, 4.157, -13.309], [-4.164, 9.733, -13.235], [-7.65, 10.241, -13.219], [-4.654, 5.315, -13.266], [-11.091, 10.768, -13.215], [-3.102, 2.948, -11.74], [-9.297, 12.75, -11.643], [-2.522, 7.228, -11.666], [-0.027, 2.109, -11.536], [-12.696, 13.286, -11.58], [-9.644, 8.244, -11.532], [-6.074, 7.777, -11.543], [-0.825, 4.906, -10.776], [-10.866, 15.036, -10.746], [1.665, 4.439, -10.721], [-4.031, 9.727, -10.544], [-7.709, 10.089, -10.532], [-4.285, 5.458, -10.54], [-11.378, 10.469, -10.49], [-13.385, 10.086, -9.058], [-2.285, 5.666, -9.052], [1.334, 1.962, -9.025], [-9.592, 9.946, -9.022], [-6.071, 5.794, -9.028], [-5.874, 9.834, -9.026], [-1.208, 1.796, -8.88], [-9.722, 11.935, -7.681], [-2.041, 7.717, -7.675], [-9.762, 7.912, -7.654], [-5.915, 7.818, -7.66], [-2.004, 3.767, -7.632], [1.968, 3.821, -7.578], [-13.711, 11.89, -7.557], [-7.809, 11.794, -6.249], [-3.956, 7.821, -6.247], [-7.839, 7.845, -6.236], [-0.018, 3.952, -6.239], [-3.968, 3.869, -6.261], [-11.713, 11.814, -6.253], [0.006, -0.057, -6.2], [-11.762, 9.802, -4.852], [-7.841, 5.881, -4.852], [-7.841, 9.802, -4.852], [0.0, 5.881, -4.852], [-3.921, 5.881, -4.852], [-11.762, 13.722, -4.852], [0.0, 1.96, -4.852], [-5.881, 9.802, -3.465], [-1.96, 5.881, -3.465], [-5.881, 5.881, -3.465], [1.96, 1.96, -3.465], [-1.96, 1.96, -3.465], [-9.802, 9.802, -3.465], [-9.802, 13.722, -3.465], [-9.802, 7.841, -2.079], [-1.96, 7.841, -2.079], [-5.881, 7.841, -2.079], [1.96, 3.921, -2.079], [-1.96, 3.921, -2.079], [-9.802, 11.762, -2.079], [-13.722, 11.762, -2.079], [-3.921, 7.841, -0.693], [0.0, 3.921, -0.693], [-3.921, 3.921, -0.693], [-11.762, 11.762, -0.693], [0.0, 0.0, -0.693], [-7.841, 7.841, -0.693], [-7.841, 11.762, -0.693], [-7.841, 5.881, 0.693], [0.0, 5.881, 0.693], [-3.921, 5.881, 0.693], [-11.762, 13.722, 0.693], [0.0, 1.96, 0.693], [-7.841, 9.802, 0.693], [-11.762, 9.802, 0.693], [-1.96, 5.881, 2.079], [1.96, 1.96, 2.079], [-1.96, 1.96, 2.079], [-9.802, 9.802, 2.079], [-9.802, 13.722, 2.079], [-5.881, 5.881, 2.079], [-5.881, 9.802, 2.079], [-1.96, 7.841, 3.465], [1.96, 3.921, 3.465], [-1.96, 3.921, 3.465], [-9.802, 11.762, 3.465], [-13.722, 11.762, 3.465], [-5.881, 7.841, 3.465], [-9.802, 7.841, 3.465], [0.0, 3.921, 4.852], [-11.762, 11.762, 4.852], [0.0, 0.0, 4.852], [-7.841, 7.841, 4.852], [-7.841, 11.762, 4.852], [-3.921, 3.921, 4.852], [-3.921, 7.841, 4.852], [-0.085, 5.878, 6.257], [-11.74, 13.724, 6.243], [0.0, 1.968, 6.309], [-7.79, 9.818, 6.217], [-11.692, 9.791, 6.194], [-3.97, 5.866, 6.217], [-7.842, 5.88, 6.221], [-5.841, 9.815, 7.624], [-5.916, 5.837, 7.624], [-2.076, 5.761, 7.638], [-9.673, 9.841, 7.644], [-2.085, 1.959, 7.701], [-9.74, 13.866, 7.617], [-13.673, 13.733, 7.753], [-11.567, 11.716, 8.308], [-5.865, 7.828, 8.978], [-2.14, 7.746, 8.971], [-9.512, 7.873, 8.988], [-9.037, 12.033, 9.059], [-2.126, 3.924, 9.244], [1.897, 3.947, 9.233], [-14.015, 11.697, 9.307], [-0.074, 2.049, 9.529], [-4.042, 7.698, 10.508], [-4.309, 3.345, 10.511], [-7.667, 8.054, 10.54], [-11.144, 8.538, 10.607], [-10.79, 12.896, 10.658], [-5.694, 10.109, 11.517], [-6.102, 5.629, 11.495], [-9.158, 10.6, 11.603], [0.416, 4.496, 11.495], [-11.886, 15.448, 11.518], [-2.743, 5.241, 11.588], [-12.5, 10.958, 11.587], [-13.873, 13.604, 13.056], [-1.406, 2.454, 13.05], [-0.8, 7.051, 13.146], [-7.647, 8.109, 13.176], [-4.222, 7.601, 13.177], [-10.507, 13.017, 13.244], [-11.018, 8.577, 13.239], [-2.862, 4.347, 13.712], [-6.248, 4.89, 13.739], [0.428, 3.729, 13.669], [-5.73, 9.317, 13.776], [-5.605, 10.76, 13.779], [-0.026, 0.595, 13.7], [-6.114, 6.336, 13.748], [-12.409, 11.806, 13.777], [0.602, 5.191, 13.696], [-9.002, 11.292, 13.836], [-9.123, 9.843, 13.822], [-11.968, 14.825, 13.754], [-2.737, 5.819, 13.77], [-12.516, 10.35, 13.816], [0.194, 2.175, 15.179], [-12.198, 13.35, 15.239], [-3.076, 2.774, 15.185], [-5.931, 7.818, 15.233], [-2.537, 7.277, 15.221], [-9.31, 8.344, 15.278], [-8.792, 12.796, 15.295], [2.157, 4.127, 15.187], [-14.129, 11.384, 15.244], [-1.145, 4.743, 15.183], [-3.965, 9.789, 15.258], [-4.502, 5.324, 15.225], [-7.358, 10.304, 15.297], [-10.755, 10.824, 15.298], [-0.005, 0.652, 16.678], [-12.352, 11.845, 16.718], [0.612, 5.163, 16.65], [-6.1, 6.319, 16.689], [-2.722, 5.758, 16.665], [-5.565, 10.771, 16.727], [-8.962, 11.3, 16.745], [0.4, 3.701, 16.649], [-11.98, 14.876, 16.688], [-2.915, 4.296, 16.656], [-5.747, 9.305, 16.718], [-6.287, 4.855, 16.682], [-9.146, 9.834, 16.744], [-12.54, 10.381, 16.728], [-1.456, 2.474, 17.402], [-13.827, 13.636, 17.431], [-0.862, 6.99, 17.397], [-7.619, 8.084, 17.48], [-4.236, 7.554, 17.434], [-11.013, 8.602, 17.494], [-10.481, 13.066, 17.463], [-11.868, 15.6, 18.907], [-12.436, 11.105, 18.94], [0.503, 4.434, 18.864], [-6.195, 5.591, 18.902], [-2.822, 5.03, 18.878], [-5.658, 10.04, 18.95], [-9.056, 10.563, 18.967], [-1.562, 1.738, 19.616], [-13.925, 12.9, 19.653], [-0.968, 6.264, 19.608], [-7.711, 7.354, 19.712], [-4.33, 6.823, 19.655], [-7.188, 11.792, 19.728], [-10.573, 12.334, 19.697], [1.964, 2.603, 19.647], [-10.378, 13.792, 19.691], [-1.353, 3.21, 19.612], [-4.141, 8.284, 19.662], [-4.687, 3.806, 19.613], [-7.527, 8.815, 19.719], [-10.924, 9.331, 19.726], [2.105, 4.129, 21.088], [-14.121, 11.371, 21.126], [-1.105, 4.741, 21.055], [-3.937, 9.779, 21.154], [-4.498, 5.326, 21.075], [-7.353, 10.3, 21.196], [-10.778, 10.832, 21.178], [0.177, 2.154, 21.08], [-12.186, 13.333, 21.126], [-3.099, 2.791, 21.053], [-5.906, 7.825, 21.146], [-2.524, 7.295, 21.078], [-9.317, 8.34, 21.181], [-8.8, 12.774, 21.173]]}}, {"contact_face": "(001)", "contact_strains_percent": [6.2, -2.3], "area_angstrom2": 92.2, "formula": "C48Co12Ge54Sc51Si48", "electron_barrier_eV": 0.52, "hole_barrier_eV": 0.52, "interface_energy_J_per_m2": 0.09, "rough_electron_barriers_at_the_semiconductors_upper_and_lower_faces_from_the_field_in_its_middle_eV": [0.62, 0.42], "depth_of_the_deepest_atom_whose_bonding_differs_from_the_bulks_angstrom": 4.4, "k_mesh": [4, 4, 1], "largest_force_eV_per_angstrom": 0.041, "relaxation_settled": true, "thickest_mixed_layer_angstrom": 2.1, "contact_atoms": 111, "contact_atoms_over_3.6_angstrom_from_the_semiconductors": 84, "structure_from_the_learned_potential": {"lattice_angstrom": [[3.921, 7.841, 0.0], [-7.841, 7.841, 0.0], [0.023, -1.825, 38.499]], "species": ["C", "C", "C", "C", "C", "C", "C", "C", "C", "C", "C", "C", "Sc", "Sc", "Sc", "Sc", "Sc", "Sc", "Sc", "Sc", "Sc", "Sc", "Sc", "Sc", "Ge", "Ge", "Ge", "Ge", "Ge", "Ge", "Si", "Si", "Si", "Si", "Sc", "Si", "Si", "Sc", "Ge", "Ge", "Ge", "Ge", "Ge", "Ge", "Si", "Si", "Si", "Si", "Si", "Si", "Ge", "Ge", "Ge", "Ge", "Ge", "Ge", "Si", "Si", "Si", "Si", "Si", "Si", "Ge", "Ge", "Ge", "Ge", "Ge", "Ge", "Si", "Si", "Si", "Si", "Si", "Si", "Ge", "Ge", "Ge", "Ge", "Ge", "Ge", "Si", "Si", "Si", "Si", "Si", "Si", "Ge", "Ge", "Ge", "Ge", "Ge", "Ge", "Si", "Si", "Si", "Si", "Si", "Si", "Ge", "Ge", "Ge", "Ge", "Ge", "Ge", "Si", "Si", "Si", "Si", "Si", "Si", "Ge", "Ge", "Ge", "Ge", "Ge", "Ge", "Si", "Si", "Si", "Si", "Si", "Sc", "Si", "Ge", "Ge", "Ge", "Ge", "Ge", "Ge", "Sc", "Sc", "Sc", "Sc", "Sc", "Sc", "Sc", "Sc", "Sc", "Sc", "Sc", "Sc", "C", "C", "C", "C", "C", "C", "C", "C", "C", "C", "C", "C", "Co", "Co", "Co", "Co", "Co", "Co", "Sc", "Sc", "Sc", "Sc", "Sc", "Sc", "C", "C", "C", "C", "C", "C", "C", "C", "C", "C", "C", "C", "Sc", "Sc", "Sc", "Sc", "Sc", "Sc", "Sc", "Sc", "Sc", "Sc", "Sc", "Sc", "C", "C", "C", "C", "C", "C", "C", "C", "C", "C", "C", "C", "Co", "Co", "Co", "Co", "Co", "Co", "Sc", "Sc", "Sc", "Sc", "Sc", "Sc"], "cartesian_positions_angstrom": [[-1.249, 3.16, -14.238], [-0.544, 4.462, -14.22], [1.408, 8.412, -14.212], [-5.818, 9.71, -14.188], [0.723, 7.111, -14.195], [-5.132, 10.997, -14.176], [-2.545, 8.416, -14.165], [-1.851, 9.697, -14.162], [-3.118, 14.895, -14.135], [-3.872, 13.67, -14.131], [-0.63, 12.36, -14.103], [-3.773, 5.728, -14.098], [1.753, 5.154, -13.616], [-0.244, 1.178, -13.637], [-1.556, 6.428, -13.602], [-4.818, 7.715, -13.579], [0.372, 10.385, -13.557], [-2.86, 11.692, -13.536], [-0.978, 3.788, -12.09], [1.102, 7.805, -12.004], [-5.552, 10.345, -11.947], [-2.165, 9.024, -11.916], [-3.437, 14.321, -11.71], [-4.161, 5.137, -11.695], [1.459, 5.213, -10.942], [-1.052, 6.322, -10.953], [-4.484, 7.797, -10.94], [-0.45, 1.27, -10.965], [-3.218, 11.491, -10.904], [0.31, 10.303, -10.827], [-6.33, 8.662, -9.741], [-1.603, 10.124, -9.394], [1.939, 9.718, -9.172], [-2.733, 13.615, -9.122], [0.436, 3.39, -9.183], [-2.567, 5.878, -9.184], [2.614, 5.798, -8.878], [-4.118, 9.696, -8.77], [-2.042, 7.846, -7.82], [-1.911, 3.974, -7.74], [1.885, 7.8, -7.7], [-1.865, 11.819, -7.714], [-6.049, 7.62, -7.572], [-5.62, 11.722, -7.442], [-0.132, 0.024, -6.219], [0.074, 3.918, -6.254], [-0.1, 7.82, -6.319], [-3.844, 3.927, -6.273], [-3.954, 7.855, -6.307], [-3.714, 11.742, -6.155], [0.0, 1.96, -4.852], [0.0, 5.881, -4.852], [0.0, 9.802, -4.852], [-3.921, 5.881, -4.852], [-3.921, 9.802, -4.852], [-3.921, 13.722, -4.852], [-1.96, 13.722, -3.465], [-5.881, 9.802, -3.465], [1.96, 5.881, -3.465], [1.96, 9.802, -3.465], [-1.96, 5.881, -3.465], [-1.96, 9.802, -3.465], [-5.881, 7.841, -2.079], [1.96, 3.921, -2.079], [1.96, 7.841, -2.079], [-1.96, 3.921, -2.079], [-1.96, 7.841, -2.079], [-1.96, 11.762, -2.079], [-3.921, 3.921, -0.693], [-3.921, 7.841, -0.693], [-3.921, 11.762, -0.693], [0.0, 0.0, -0.693], [0.0, 3.921, -0.693], [0.0, 7.841, -0.693], [-3.921, 5.881, 0.693], [-3.921, 9.802, 0.693], [-3.921, 13.722, 0.693], [0.0, 1.96, 0.693], [0.0, 5.881, 0.693], [0.0, 9.802, 0.693], [1.96, 9.802, 2.079], [-1.96, 5.881, 2.079], [-1.96, 9.802, 2.079], [-5.881, 5.881, 2.079], [-5.881, 9.802, 2.079], [1.96, 5.881, 2.079], [-1.96, 3.921, 3.465], [-1.96, 7.841, 3.465], [-1.96, 11.762, 3.465], [-5.881, 7.841, 3.465], [1.96, 3.921, 3.465], [1.96, 7.841, 3.465], [0.0, 0.0, 4.852], [0.0, 3.921, 4.852], [0.0, 7.841, 4.852], [-3.921, 3.921, 4.852], [-3.921, 7.841, 4.852], [-3.921, 11.762, 4.852], [-0.01, 1.965, 6.259], [0.026, 5.876, 6.252], [-0.011, 9.801, 6.248], [-3.941, 5.882, 6.251], [-3.875, 9.801, 6.249], [-3.96, 13.716, 6.21], [-5.855, 9.702, 7.604], [-2.045, 13.724, 7.591], [-1.938, 5.904, 7.606], [-1.987, 2.063, 7.66], [-1.934, 9.777, 7.689], [1.985, 5.854, 7.683], [-2.004, 11.79, 8.986], [1.948, 7.946, 8.999], [-5.933, 7.795, 9.05], [-1.958, 7.784, 9.083], [-5.882, 11.556, 9.085], [-1.975, 4.039, 9.097], [-4.024, 4.611, 10.326], [-3.975, 7.151, 10.462], [-3.794, 11.12, 10.475], [0.016, 7.938, 10.518], [-0.005, 0.236, 10.55], [2.454, 5.832, 10.645], [-0.051, 3.886, 10.617], [0.149, 5.901, 12.004], [-0.719, 2.019, 12.08], [-5.286, 8.429, 12.249], [-2.253, 7.194, 12.313], [-0.313, 11.174, 12.299], [-3.6, 12.555, 12.335], [-2.869, 9.9, 13.132], [0.416, 8.626, 13.127], [-6.079, 11.094, 13.202], [-4.787, 5.878, 13.228], [-3.922, 15.147, 13.215], [-1.778, 4.509, 13.275], [1.065, 5.929, 14.728], [-0.851, 1.988, 14.824], [-5.385, 8.527, 14.899], [-0.266, 11.135, 14.91], [-2.183, 7.236, 14.934], [-3.514, 12.456, 14.929], [0.109, 7.882, 15.432], [0.795, 9.162, 15.442], [-4.479, 14.456, 15.441], [-5.796, 11.81, 15.445], [-6.439, 10.503, 15.451], [-2.486, 10.471, 15.479], [-3.189, 9.217, 15.486], [-1.191, 5.23, 15.46], [-5.16, 5.289, 15.502], [-4.434, 6.538, 15.509], [-7.693, 7.887, 15.484], [-1.863, 3.936, 15.499], [-3.816, 7.878, 16.966], [-1.858, 11.802, 16.968], [-5.165, 13.131, 16.923], [-7.088, 9.191, 16.943], [-0.512, 6.552, 16.921], [-2.489, 2.639, 16.944], [-6.436, 6.58, 16.983], [-4.49, 10.505, 16.975], [0.114, 3.962, 16.942], [2.058, 7.873, 16.941], [-3.156, 5.251, 16.979], [-1.192, 9.182, 16.978], [-4.466, 6.574, 18.409], [-2.512, 10.497, 18.401], [-5.782, 11.811, 18.396], [-7.742, 7.886, 18.398], [-1.194, 5.262, 18.397], [0.76, 9.185, 18.392], [-3.161, 9.186, 18.402], [-5.119, 5.265, 18.411], [-4.475, 14.419, 18.397], [-6.43, 10.497, 18.4], [0.111, 7.872, 18.391], [-1.847, 3.954, 18.403], [-5.456, 8.536, 19.168], [-3.503, 12.459, 19.168], [1.079, 5.92, 19.167], [-0.878, 2.0, 19.16], [-2.18, 7.223, 19.162], [-0.222, 11.146, 19.176], [-4.792, 5.918, 20.632], [-2.838, 9.839, 20.625], [-6.102, 11.147, 20.625], [-4.142, 15.068, 20.626], [-1.531, 4.613, 20.629], [0.422, 8.533, 20.619], [-5.764, 7.877, 21.393], [-3.808, 11.794, 21.398], [0.759, 5.263, 21.385], [-1.202, 1.346, 21.378], [-2.506, 6.57, 21.397], [-0.547, 10.487, 21.404], [-3.157, 13.107, 21.398], [-5.115, 9.186, 21.394], [-0.55, 2.652, 21.382], [1.408, 6.574, 21.384], [-3.817, 3.962, 21.406], [-1.857, 7.88, 21.397], [-6.397, 6.568, 22.838], [-4.459, 10.487, 22.85], [0.103, 3.958, 22.826], [2.054, 7.886, 22.816], [-3.156, 5.27, 22.855], [-1.216, 9.187, 22.86], [-5.122, 13.11, 22.814], [-7.086, 9.184, 22.823], [-2.518, 2.648, 22.826], [-0.541, 6.582, 22.835], [-1.856, 11.79, 22.83], [-3.808, 7.886, 22.842]]}, "structure_relaxed_in_r2scan": {"lattice_angstrom": [[3.921, 7.841, 0.0], [-7.841, 7.841, 0.0], [-0.008, -1.876, 38.549]], "species": ["C", "C", "C", "C", "C", "C", "C", "C", "C", "C", "C", "C", "Sc", "Sc", "Sc", "Sc", "Sc", "Sc", "Sc", "Sc", "Sc", "Sc", "Sc", "Sc", "Ge", "Ge", "Ge", "Ge", "Ge", "Ge", "Si", "Si", "Si", "Si", "Sc", "Si", "Si", "Sc", "Ge", "Ge", "Ge", "Ge", "Ge", "Ge", "Si", "Si", "Si", "Si", "Si", "Si", "Ge", "Ge", "Ge", "Ge", "Ge", "Ge", "Si", "Si", "Si", "Si", "Si", "Si", "Ge", "Ge", "Ge", "Ge", "Ge", "Ge", "Si", "Si", "Si", "Si", "Si", "Si", "Ge", "Ge", "Ge", "Ge", "Ge", "Ge", "Si", "Si", "Si", "Si", "Si", "Si", "Ge", "Ge", "Ge", "Ge", "Ge", "Ge", "Si", "Si", "Si", "Si", "Si", "Si", "Ge", "Ge", "Ge", "Ge", "Ge", "Ge", "Si", "Si", "Si", "Si", "Si", "Si", "Ge", "Ge", "Ge", "Ge", "Ge", "Ge", "Si", "Si", "Si", "Si", "Si", "Sc", "Si", "Ge", "Ge", "Ge", "Ge", "Ge", "Ge", "Sc", "Sc", "Sc", "Sc", "Sc", "Sc", "Sc", "Sc", "Sc", "Sc", "Sc", "Sc", "C", "C", "C", "C", "C", "C", "C", "C", "C", "C", "C", "C", "Co", "Co", "Co", "Co", "Co", "Co", "Sc", "Sc", "Sc", "Sc", "Sc", "Sc", "C", "C", "C", "C", "C", "C", "C", "C", "C", "C", "C", "C", "Sc", "Sc", "Sc", "Sc", "Sc", "Sc", "Sc", "Sc", "Sc", "Sc", "Sc", "Sc", "C", "C", "C", "C", "C", "C", "C", "C", "C", "C", "C", "C", "Co", "Co", "Co", "Co", "Co", "Co", "Sc", "Sc", "Sc", "Sc", "Sc", "Sc"], "cartesian_positions_angstrom": [[-1.228, 3.249, -14.25], [-0.538, 4.538, -14.237], [1.408, 8.467, -14.214], [-5.81, 9.792, -14.213], [0.73, 7.191, -14.205], [-5.146, 11.072, -14.198], [-2.532, 8.505, -14.188], [-1.856, 9.771, -14.18], [-3.134, 14.989, -14.173], [-3.845, 13.756, -14.152], [-0.565, 12.431, -14.138], [-3.784, 5.834, -14.161], [1.783, 5.225, -13.602], [-0.264, 1.262, -13.635], [-1.536, 6.513, -13.61], [-4.797, 7.812, -13.599], [0.389, 10.436, -13.552], [-2.842, 11.768, -13.54], [-0.949, 3.864, -12.1], [1.079, 7.853, -11.98], [-5.559, 10.397, -11.972], [-2.196, 9.165, -11.894], [-3.376, 14.402, -11.798], [-4.053, 5.216, -11.81], [1.419, 5.256, -10.913], [-1.121, 6.372, -10.963], [-4.463, 7.854, -10.977], [-0.472, 1.325, -10.968], [-3.317, 11.654, -10.916], [0.206, 10.356, -10.801], [-6.339, 8.572, -9.783], [-1.631, 9.848, -9.248], [1.874, 9.737, -9.176], [-2.894, 13.57, -9.12], [0.479, 3.317, -9.158], [-2.599, 5.905, -9.154], [2.522, 5.78, -8.802], [-4.186, 9.794, -8.867], [-2.018, 7.826, -7.753], [-1.903, 3.998, -7.763], [1.871, 7.814, -7.675], [-1.895, 11.77, -7.776], [-6.022, 7.602, -7.598], [-5.667, 11.717, -7.36], [-0.098, 0.029, -6.23], [0.045, 3.914, -6.223], [-0.092, 7.821, -6.276], [-3.868, 3.916, -6.294], [-3.96, 7.868, -6.286], [-3.7, 11.739, -6.142], [0.0, 1.96, -4.852], [0.0, 5.881, -4.852], [0.0, 9.802, -4.852], [-3.921, 5.881, -4.852], [-3.921, 9.802, -4.852], [-3.921, 13.722, -4.852], [-1.96, 13.722, -3.465], [-5.881, 9.802, -3.465], [1.96, 5.881, -3.465], [1.96, 9.802, -3.465], [-1.96, 5.881, -3.465], [-1.96, 9.802, -3.465], [-5.881, 7.841, -2.079], [1.96, 3.921, -2.079], [1.96, 7.841, -2.079], [-1.96, 3.921, -2.079], [-1.96, 7.841, -2.079], [-1.96, 11.762, -2.079], [-3.921, 3.921, -0.693], [-3.921, 7.841, -0.693], [-3.921, 11.762, -0.693], [0.0, 0.0, -0.693], [0.0, 3.921, -0.693], [0.0, 7.841, -0.693], [-3.921, 5.881, 0.693], [-3.921, 9.802, 0.693], [-3.921, 13.722, 0.693], [0.0, 1.96, 0.693], [0.0, 5.881, 0.693], [0.0, 9.802, 0.693], [1.96, 9.802, 2.079], [-1.96, 5.881, 2.079], [-1.96, 9.802, 2.079], [-5.881, 5.881, 2.079], [-5.881, 9.802, 2.079], [1.96, 5.881, 2.079], [-1.96, 3.921, 3.465], [-1.96, 7.841, 3.465], [-1.96, 11.762, 3.465], [-5.881, 7.841, 3.465], [1.96, 3.921, 3.465], [1.96, 7.841, 3.465], [0.0, 0.0, 4.852], [0.0, 3.921, 4.852], [0.0, 7.841, 4.852], [-3.921, 3.921, 4.852], [-3.921, 7.841, 4.852], [-3.921, 11.762, 4.852], [0.001, 1.964, 6.254], [0.031, 5.871, 6.242], [0.002, 9.8, 6.235], [-3.941, 5.883, 6.242], [-3.876, 9.802, 6.243], [-3.964, 13.715, 6.211], [-5.847, 9.7, 7.604], [-2.04, 13.721, 7.578], [-1.933, 5.903, 7.571], [-1.972, 2.058, 7.639], [-1.926, 9.773, 7.657], [1.976, 5.867, 7.682], [-2.005, 11.779, 8.96], [1.951, 7.96, 9.003], [-5.905, 7.792, 9.056], [-1.944, 7.777, 9.038], [-5.855, 11.549, 9.103], [-1.986, 4.038, 9.061], [-4.032, 4.579, 10.292], [-3.932, 7.098, 10.403], [-3.77, 11.152, 10.476], [0.01, 7.939, 10.504], [0.005, 0.25, 10.527], [2.471, 5.853, 10.604], [-0.063, 3.946, 10.564], [0.229, 5.914, 12.048], [-0.592, 2.053, 12.08], [-5.222, 8.455, 12.295], [-2.448, 7.261, 12.35], [-0.192, 11.202, 12.34], [-3.664, 12.561, 12.377], [-2.851, 9.96, 13.229], [0.384, 8.599, 13.152], [-6.091, 11.168, 13.256], [-4.853, 5.886, 13.335], [-3.959, 15.182, 13.247], [-1.724, 4.576, 13.325], [1.041, 5.959, 14.782], [-0.88, 2.027, 14.836], [-5.387, 8.576, 14.94], [-0.269, 11.166, 14.943], [-2.25, 7.268, 14.946], [-3.526, 12.486, 14.964], [0.076, 7.92, 15.472], [0.758, 9.184, 15.476], [-4.456, 14.498, 15.482], [-5.819, 11.85, 15.512], [-6.433, 10.551, 15.509], [-2.511, 10.527, 15.556], [-3.179, 9.267, 15.531], [-1.257, 5.275, 15.522], [-5.16, 5.294, 15.582], [-4.497, 6.572, 15.568], [-7.722, 7.936, 15.532], [-1.884, 3.976, 15.552], [-3.835, 7.91, 17.016], [-1.875, 11.828, 17.019], [-5.152, 13.156, 16.964], [-7.098, 9.23, 16.975], [-0.57, 6.596, 16.962], [-2.52, 2.669, 16.978], [-6.444, 6.611, 17.026], [-4.491, 10.534, 17.033], [0.085, 3.995, 16.987], [2.046, 7.905, 16.977], [-3.188, 5.286, 17.033], [-1.218, 9.209, 17.024], [-4.493, 6.608, 18.46], [-2.533, 10.524, 18.456], [-5.809, 11.843, 18.433], [-7.761, 7.919, 18.432], [-1.225, 5.297, 18.432], [0.74, 9.212, 18.427], [-3.174, 9.206, 18.454], [-5.133, 5.289, 18.459], [-4.49, 14.448, 18.427], [-6.447, 10.524, 18.43], [0.095, 7.897, 18.425], [-1.86, 3.978, 18.436], [-5.47, 8.566, 19.215], [-3.514, 12.485, 19.214], [1.067, 5.951, 19.201], [-0.895, 2.025, 19.198], [-2.195, 7.253, 19.218], [-0.239, 11.169, 19.218], [-4.811, 5.945, 20.677], [-2.852, 9.868, 20.674], [-6.125, 11.175, 20.664], [-4.158, 15.097, 20.665], [-1.546, 4.64, 20.667], [0.413, 8.56, 20.662], [-5.784, 7.902, 21.443], [-3.825, 11.818, 21.446], [0.75, 5.288, 21.426], [-1.215, 1.369, 21.424], [-2.513, 6.593, 21.451], [-0.553, 10.51, 21.451], [-3.189, 13.139, 21.443], [-5.147, 9.223, 21.443], [-0.575, 2.684, 21.427], [1.383, 6.608, 21.426], [-3.839, 3.993, 21.448], [-1.883, 7.918, 21.451], [-6.437, 6.594, 22.894], [-4.491, 10.522, 22.902], [0.085, 3.987, 22.878], [2.043, 7.909, 22.875], [-3.173, 5.296, 22.901], [-1.217, 9.216, 22.916], [-5.149, 13.136, 22.845], [-7.105, 9.212, 22.861], [-2.528, 2.672, 22.863], [-0.56, 6.609, 22.859], [-1.869, 11.817, 22.863], [-3.832, 7.918, 22.871]]}}, {"contact_face": "(101)", "contact_strains_percent": [-0.0, -4.2], "area_angstrom2": 76.9, "formula": "C36Co9Ge39Sc40Si40", "electron_barrier_eV": 0.38, "hole_barrier_eV": 0.65, "interface_energy_J_per_m2": 0.48, "rough_electron_barriers_at_the_semiconductors_upper_and_lower_faces_from_the_field_in_its_middle_eV": [0.57, 0.2], "depth_of_the_deepest_atom_whose_bonding_differs_from_the_bulks_angstrom": 4.3, "k_mesh": [4, 4, 1], "largest_force_eV_per_angstrom": 0.079, "relaxation_settled": true, "thickest_mixed_layer_angstrom": 1.7, "contact_atoms": 85, "contact_atoms_over_3.6_angstrom_from_the_semiconductors": 59, "structure_from_the_learned_potential": {"lattice_angstrom": [[3.921, 7.841, 0.0], [-7.841, 3.921, 0.0], [-5.287, -1.773, 35.2]], "species": ["C", "C", "C", "C", "C", "C", "Co", "Co", "Co", "C", "C", "C", "C", "C", "C", "Sc", "Sc", "Sc", "Sc", "Sc", "Sc", "Sc", "Sc", "Sc", "Ge", "Ge", "Ge", "Ge", "Sc", "Sc", "Si", "Si", "Si", "Si", "Si", "Ge", "Ge", "Ge", "Ge", "Ge", "Si", "Si", "Si", "Si", "Si", "Ge", "Ge", "Ge", "Ge", "Ge", "Si", "Si", "Si", "Si", "Si", "Ge", "Ge", "Ge", "Ge", "Ge", "Si", "Si", "Si", "Si", "Si", "Ge", "Ge", "Ge", "Ge", "Ge", "Si", "Si", "Si", "Si", "Si", "Ge", "Ge", "Ge", "Ge", "Ge", "Si", "Si", "Si", "Si", "Si", "Ge", "Ge", "Ge", "Ge", "Ge", "Si", "Si", "Si", "Si", "Si", "Ge", "Ge", "Ge", "Ge", "Ge", "Sc", "Sc", "Si", "Si", "Si", "Si", "Si", "Sc", "Sc", "Sc", "Sc", "Sc", "Sc", "Sc", "Sc", "Sc", "C", "C", "C", "C", "C", "C", "Co", "Co", "Co", "C", "C", "C", "C", "C", "C", "Sc", "Sc", "Sc", "Sc", "Sc", "Sc", "Sc", "Sc", "Sc", "C", "C", "C", "C", "C", "C", "Co", "Co", "Co", "C", "C", "C", "C", "C", "C", "Sc", "Sc", "Sc", "Sc", "Sc", "Sc", "Sc", "Sc", "Sc"], "cartesian_positions_angstrom": [[0.708, 8.43, -14.686], [-5.778, 6.292, -14.635], [-1.831, 1.042, -14.609], [-3.221, 7.141, -14.631], [-1.846, 7.591, -14.604], [0.701, 1.902, -14.538], [-1.035, 9.336, -14.179], [-4.929, 8.038, -14.156], [-1.001, 2.814, -14.14], [-2.734, 3.723, -13.777], [-4.13, 3.268, -13.79], [-0.18, 4.55, -13.745], [1.205, 5.001, -13.721], [-4.096, 9.774, -13.678], [-2.715, 10.226, -13.656], [-4.096, 5.51, -13.38], [-0.151, 6.812, -13.357], [-0.19, 0.305, -13.197], [-2.916, 1.674, -12.702], [1.213, 2.984, -12.517], [-2.813, 8.157, -12.567], [-1.628, 4.598, -11.963], [2.323, 5.76, -11.906], [-5.424, 3.194, -11.879], [-0.909, 2.176, -11.071], [-4.002, 5.83, -10.725], [-0.042, 6.719, -10.533], [-0.12, 9.287, -10.224], [0.005, 0.116, -9.629], [0.095, 3.952, -9.34], [-2.227, 9.781, -9.207], [-5.812, 5.888, -9.163], [-2.06, 5.918, -9.256], [2.035, 5.976, -9.163], [-2.075, 1.94, -8.941], [-5.807, 3.904, -7.668], [-2.038, 7.845, -7.751], [-2.015, 3.993, -7.614], [-5.742, 7.86, -7.616], [1.972, 7.807, -7.537], [-0.069, 7.841, -6.289], [-3.928, 3.922, -6.22], [-3.859, 7.843, -6.212], [0.057, 0.001, -6.235], [0.029, 3.923, -6.262], [-3.921, 1.96, -4.852], [-3.921, 5.881, -4.852], [-3.921, 9.802, -4.852], [0.0, 1.96, -4.852], [0.0, 5.881, -4.852], [1.96, 5.881, -3.465], [-1.96, 1.96, -3.465], [-1.96, 5.881, -3.465], [-1.96, 9.802, -3.465], [-5.881, 5.881, -3.465], [1.96, 7.841, -2.079], [-1.96, 3.921, -2.079], [-1.96, 7.841, -2.079], [-5.881, 3.921, -2.079], [1.96, 3.921, -2.079], [-3.921, 7.841, -0.693], [0.0, 0.0, -0.693], [0.0, 3.921, -0.693], [0.0, 7.841, -0.693], [-3.921, 3.921, -0.693], [-3.921, 9.802, 0.693], [0.0, 1.96, 0.693], [0.0, 5.881, 0.693], [-3.921, 1.96, 0.693], [-3.921, 5.881, 0.693], [-1.96, 5.881, 2.079], [-1.96, 9.802, 2.079], [-5.881, 5.881, 2.079], [1.96, 5.881, 2.079], [-1.96, 1.96, 2.079], [-1.96, 7.841, 3.465], [-5.881, 3.921, 3.465], [1.96, 3.921, 3.465], [1.96, 7.841, 3.465], [-1.96, 3.921, 3.465], [0.0, 3.921, 4.852], [0.0, 7.841, 4.852], [-3.921, 3.921, 4.852], [-3.921, 7.841, 4.852], [0.0, 0.0, 4.852], [0.048, 5.911, 6.255], [-3.907, 1.93, 6.214], [-3.945, 5.879, 6.276], [-3.91, 9.824, 6.273], [-0.028, 1.944, 6.209], [1.99, 6.843, 7.524], [-5.956, 5.742, 7.619], [-1.964, 1.481, 7.553], [-1.945, 5.836, 7.668], [-1.9, 9.664, 7.664], [-1.979, 3.66, 8.806], [-5.828, 3.822, 9.037], [-5.955, 7.374, 9.307], [-1.953, 7.741, 9.269], [2.223, 8.129, 9.935], [0.306, 5.736, 9.299], [-4.207, 9.511, 9.324], [-3.79, 4.277, 10.294], [-0.338, 3.371, 10.508], [-4.005, 6.614, 10.785], [-7.255, 3.609, 11.005], [-0.053, 7.799, 10.941], [-2.531, 2.446, 11.981], [-2.45, 8.967, 12.061], [1.61, 3.823, 12.144], [-1.117, 5.304, 12.627], [2.64, 6.584, 12.73], [-5.087, 4.031, 12.72], [0.076, 1.461, 13.288], [-3.829, 6.703, 13.519], [0.06, 8.024, 13.559], [-1.295, 3.287, 13.824], [-1.3, 9.831, 13.877], [0.084, 3.73, 13.878], [-3.825, 8.979, 13.886], [-3.829, 2.442, 13.887], [-5.2, 8.504, 13.959], [-2.982, 4.18, 14.274], [-3.003, 10.716, 14.29], [0.914, 5.474, 14.331], [3.124, 7.711, 14.686], [-6.106, 4.639, 14.711], [-2.151, 5.917, 14.734], [-0.794, 6.363, 14.781], [-4.728, 5.077, 14.779], [1.762, 7.238, 14.804], [-2.129, 1.687, 15.361], [-6.111, 6.884, 15.38], [-2.166, 8.207, 15.402], [-4.797, 9.597, 15.987], [-4.797, 3.06, 15.962], [-0.888, 4.359, 15.987], [-7.449, 4.453, 16.609], [-3.523, 5.755, 16.639], [0.401, 7.071, 16.656], [-0.964, 2.361, 17.261], [-4.882, 7.584, 17.262], [-0.961, 8.901, 17.269], [-3.532, 8.031, 17.27], [-3.532, 1.509, 17.26], [0.385, 2.808, 17.275], [-2.692, 3.254, 17.675], [1.232, 4.563, 17.678], [-2.686, 9.794, 17.667], [-1.85, 5.018, 18.081], [2.071, 6.322, 18.092], [-5.767, 3.707, 18.057], [3.419, 6.776, 18.07], [-4.418, 4.152, 18.08], [-0.499, 5.463, 18.088], [-1.857, 0.762, 18.698], [-5.777, 5.979, 18.693], [-1.85, 7.298, 18.724], [-4.494, 8.688, 19.362], [-4.498, 2.154, 19.378], [-0.582, 3.457, 19.378], [-7.134, 3.55, 19.942], [-3.19, 4.851, 19.972], [0.668, 6.149, 19.978]]}, "structure_relaxed_in_r2scan": {"lattice_angstrom": [[3.921, 7.841, 0.0], [-7.841, 3.921, 0.0], [-5.257, -1.856, 35.311]], "species": ["C", "C", "C", "C", "C", "C", "Co", "Co", "Co", "C", "C", "C", "C", "C", "C", "Sc", "Sc", "Sc", "Sc", "Sc", "Sc", "Sc", "Sc", "Sc", "Ge", "Ge", "Ge", "Ge", "Sc", "Sc", "Si", "Si", "Si", "Si", "Si", "Ge", "Ge", "Ge", "Ge", "Ge", "Si", "Si", "Si", "Si", "Si", "Ge", "Ge", "Ge", "Ge", "Ge", "Si", "Si", "Si", "Si", "Si", "Ge", "Ge", "Ge", "Ge", "Ge", "Si", "Si", "Si", "Si", "Si", "Ge", "Ge", "Ge", "Ge", "Ge", "Si", "Si", "Si", "Si", "Si", "Ge", "Ge", "Ge", "Ge", "Ge", "Si", "Si", "Si", "Si", "Si", "Ge", "Ge", "Ge", "Ge", "Ge", "Si", "Si", "Si", "Si", "Si", "Ge", "Ge", "Ge", "Ge", "Ge", "Sc", "Sc", "Si", "Si", "Si", "Si", "Si", "Sc", "Sc", "Sc", "Sc", "Sc", "Sc", "Sc", "Sc", "Sc", "C", "C", "C", "C", "C", "C", "Co", "Co", "Co", "C", "C", "C", "C", "C", "C", "Sc", "Sc", "Sc", "Sc", "Sc", "Sc", "Sc", "Sc", "Sc", "C", "C", "C", "C", "C", "C", "Co", "Co", "Co", "C", "C", "C", "C", "C", "C", "Sc", "Sc", "Sc", "Sc", "Sc", "Sc", "Sc", "Sc", "Sc"], "cartesian_positions_angstrom": [[0.722, 8.491, -14.706], [-5.778, 6.35, -14.71], [-1.838, 1.104, -14.656], [-3.202, 7.197, -14.674], [-1.848, 7.644, -14.668], [0.723, 1.951, -14.59], [-1.018, 9.366, -14.191], [-4.916, 8.078, -14.176], [-0.994, 2.845, -14.163], [-2.733, 3.748, -13.825], [-4.099, 3.3, -13.845], [-0.157, 4.583, -13.798], [1.203, 5.043, -13.805], [-4.073, 9.812, -13.775], [-2.714, 10.254, -13.747], [-4.109, 5.559, -13.395], [-0.138, 6.844, -13.344], [-0.172, 0.314, -13.198], [-2.885, 1.709, -12.702], [1.178, 3.044, -12.585], [-2.805, 8.206, -12.586], [-1.647, 4.639, -11.957], [2.359, 5.77, -11.884], [-5.419, 3.252, -11.908], [-0.891, 2.218, -11.069], [-4.056, 5.894, -10.732], [-0.02, 6.766, -10.579], [-0.178, 9.315, -10.228], [-0.003, 0.106, -9.694], [0.104, 3.996, -9.34], [-2.264, 9.783, -9.169], [-5.812, 5.917, -9.081], [-2.054, 5.92, -9.26], [2.015, 5.993, -9.161], [-2.114, 1.974, -8.968], [-5.82, 3.935, -7.662], [-2.027, 7.842, -7.74], [-2.019, 4.005, -7.602], [-5.768, 7.877, -7.572], [1.971, 7.839, -7.556], [-0.058, 7.843, -6.279], [-3.937, 3.917, -6.214], [-3.858, 7.842, -6.205], [0.052, 0.004, -6.233], [0.014, 3.921, -6.236], [-3.921, 1.96, -4.852], [-3.921, 5.881, -4.852], [-3.921, 9.802, -4.852], [0.0, 1.96, -4.852], [0.0, 5.881, -4.852], [1.96, 5.881, -3.465], [-1.96, 1.96, -3.465], [-1.96, 5.881, -3.465], [-1.96, 9.802, -3.465], [-5.881, 5.881, -3.465], [1.96, 7.841, -2.079], [-1.96, 3.921, -2.079], [-1.96, 7.841, -2.079], [-5.881, 3.921, -2.079], [1.96, 3.921, -2.079], [-3.921, 7.841, -0.693], [0.0, 0.0, -0.693], [0.0, 3.921, -0.693], [0.0, 7.841, -0.693], [-3.921, 3.921, -0.693], [-3.921, 9.802, 0.693], [0.0, 1.96, 0.693], [0.0, 5.881, 0.693], [-3.921, 1.96, 0.693], [-3.921, 5.881, 0.693], [-1.96, 5.881, 2.079], [-1.96, 9.802, 2.079], [-5.881, 5.881, 2.079], [1.96, 5.881, 2.079], [-1.96, 1.96, 2.079], [-1.96, 7.841, 3.465], [-5.881, 3.921, 3.465], [1.96, 3.921, 3.465], [1.96, 7.841, 3.465], [-1.96, 3.921, 3.465], [0.0, 3.921, 4.852], [0.0, 7.841, 4.852], [-3.921, 3.921, 4.852], [-3.921, 7.841, 4.852], [0.0, 0.0, 4.852], [0.063, 5.916, 6.261], [-3.896, 1.929, 6.209], [-3.938, 5.869, 6.275], [-3.936, 9.827, 6.251], [-0.053, 1.948, 6.205], [1.999, 6.805, 7.527], [-5.967, 5.731, 7.603], [-1.971, 1.475, 7.573], [-1.944, 5.796, 7.669], [-1.926, 9.619, 7.62], [-1.998, 3.604, 8.857], [-5.869, 3.767, 8.961], [-5.973, 7.359, 9.318], [-2.096, 7.715, 9.204], [2.174, 8.108, 10.48], [0.368, 5.758, 9.397], [-4.307, 9.546, 9.488], [-3.878, 4.222, 10.241], [-0.338, 3.338, 10.537], [-4.064, 6.56, 10.806], [-7.131, 3.609, 11.018], [-0.319, 7.793, 10.882], [-2.548, 2.496, 11.981], [-2.444, 8.944, 12.075], [1.671, 3.843, 12.101], [-1.097, 5.289, 12.637], [2.78, 6.51, 12.747], [-5.081, 4.029, 12.769], [0.089, 1.461, 13.245], [-3.8, 6.691, 13.511], [0.131, 7.991, 13.468], [-1.249, 3.276, 13.882], [-1.251, 9.811, 13.925], [0.113, 3.705, 13.924], [-3.79, 8.946, 13.99], [-3.807, 2.42, 13.927], [-5.153, 8.483, 14.031], [-2.949, 4.177, 14.282], [-2.965, 10.7, 14.329], [0.957, 5.471, 14.31], [3.161, 7.689, 14.733], [-6.068, 4.616, 14.754], [-2.102, 5.897, 14.768], [-0.754, 6.35, 14.763], [-4.695, 5.058, 14.809], [1.811, 7.219, 14.801], [-2.104, 1.668, 15.384], [-6.08, 6.863, 15.402], [-2.115, 8.192, 15.427], [-4.768, 9.576, 16.057], [-4.761, 3.048, 16.035], [-0.844, 4.346, 16.039], [-7.415, 4.436, 16.671], [-3.489, 5.744, 16.687], [0.434, 7.054, 16.688], [-0.93, 2.338, 17.295], [-4.85, 7.56, 17.308], [-0.924, 8.874, 17.313], [-3.495, 8.012, 17.312], [-3.491, 1.488, 17.292], [0.424, 2.786, 17.308], [-2.653, 3.239, 17.705], [1.265, 4.542, 17.719], [-2.651, 9.772, 17.715], [-1.814, 4.993, 18.125], [2.104, 6.301, 18.133], [-5.732, 3.684, 18.123], [3.462, 6.752, 18.134], [-4.376, 4.137, 18.127], [-0.459, 5.442, 18.131], [-1.82, 0.731, 18.742], [-5.737, 5.95, 18.744], [-1.812, 7.262, 18.769], [-4.463, 8.666, 19.386], [-4.46, 2.132, 19.395], [-0.548, 3.436, 19.399], [-7.091, 3.507, 20.027], [-3.158, 4.816, 20.045], [0.71, 6.112, 20.044]]}}], "notes_on_the_results": {"notes": ["the chemical potentials given are in the middle of the range that the two crystals allow; the search could add or remove atoms at those, as if from a reservoir, and the interface energy includes what that gained; had the two crystals been their only source, with pure elements left over, the same cells would give about 1.6 J/m², or less if those elements reacted in turn", "in all of its cells the two crystals have mixed, so the interface isn't abrupt: the barrier there is that of the mixed layer found, and not of the contact's own crystal and face, and the interface energy includes the heat of that reaction, as far as this thin cell and short search let it go"]}, "run_times": ["structure search with the learned potential PET-MAD, 4 runs (136 to 238 atoms): 820 to 1,389 s each on 16 vCPUs (AMD EPYC, Intel Xeon).", "r²SCAN relaxation in our DFT code, 3 runs (164 to 238 atoms): 364 to 688 s each on 16 vCPUs (AMD EPYC, Intel Xeon).", "r²SCAN single point in our DFT code (238 atoms): 1,534 s on 60 vCPUs (AMD EPYC).", "r²SCAN single point in our DFT code (213 atoms): 249 s on 60 vCPUs (AMD EPYC).", "r²SCAN single point in our DFT code (164 atoms): 239 s on 16 vCPUs (AMD EPYC)."]}